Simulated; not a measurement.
{"formula": "MgSiO3", "space_group": "Pna2_1", "property": "orbital make-up of the electronic states", "method": {"name": "r²SCAN, with Löwdin's projections of the states", "program": "our DFT code", "known_error": "In our tests on 61 crystals, our DFT code and VASP agreed within 0.05 eV on a centre and 1 point on a share nine times in ten, but another choice of orbitals often changes a share by 10 to 60% of itself, and typically moves a centre by 0.1 eV, or by 0.3 for an early metal's d and 0.7 for a metal's p."}, "notes": ["Our DFT code projects the states on free atoms' orbitals, made orthogonal by Löwdin's method, and our own script averages over energy, so counts and shares are approximate.", "A shell's centre is the mean energy of the middle 80% of its filled states, over all its element's atoms, and its marks are the means around their 10% and 90% points. Its count includes its share of the bonds, so a formally empty shell has one too.", "What a shell has below the lowest energy that is counted, as in the 2s bands of N, O and F, is left out, so its count can be short.", "Energies are from the valence-band top, and states are counted down to −12 eV. A shell may have gaps between its marks, so its centre is a mean and needn't be a level. Weight in a distant band can pull a mark far out, and the centre too.", "The shares of the highest filled and the lowest empty state are means over any states that are degenerate with them. Those within 0.3 eV can differ, since a flatter band nearby can outweigh that state.", "The remaining notes are on the crystal's structure and ground state.", "The gap in r²SCAN is typically 20 to 30% too narrow, by our tests."], "caution": "Some of these results are doubtful; see the notes after them.", "structure": {"cell": {"a": 5.199, "b": 8.83, "c": 9.158}, "sites": [["Mg", "4a", 0.2191, 0.1528, 0], ["Mg", "4a", 0.2192, 0.5085, 0.0049], ["Si", "4a", 0.0678, 0.3383, 0.2988], ["Si", "4a", 0.1288, 0.8391, 0.2037], ["O", "4a", 0.0391, 0.9904, 0.1228], ["O", "4a", 0.0596, 0.3367, 0.1226], ["O", "4a", 0.1012, 0.496, 0.3794], ["O", "4a", 0.0757, 0.2948, 0.6489], ["O", "4a", 0.1177, 0.841, 0.3807], ["O", "4a", 0.2227, 0.7121, 0.859]], "relaxed_in": "r²SCAN", "starting_structure": "a calculated one from the Alexandria database"}, "values": {"filled_shells": {"Si 3p": {"electrons_per_atom": 0.9, "centre_eV": -4.35, "lower_mark_eV": -6.7, "upper_mark_eV": -1.9}, "O 2p": {"electrons_per_atom": 5.3, "centre_eV": -2.55, "lower_mark_eV": -5.7, "upper_mark_eV": -0.6}}, "shares_within_0.3_eV_of_the_valence_band_top_percent": {"O 2p": 97, "Si 3p": 1, "the rest": 2}, "shares_within_0.3_eV_of_the_conduction_band_bottom_percent": {"O 2p": 3, "Si 3p": 2, "the rest": 96}, "shares_of_the_highest_filled_state_percent": {"O 2p": 98, "Si 3p": 1, "the rest": 1}, "shares_of_the_lowest_empty_state_percent": {"Si 3p": 1, "O 2p": 1, "the rest": 99}}, "ground_state": {"method": "r²SCAN", "program": "our DFT code", "energy_above_hull_meV_per_atom": 7, "magnetic_order": "none"}, "notes_on_the_results": {"notes": ["The rest of the states lies in shells that aren't named, such as most elements' outer s, or in no orbital, as between the atoms. At the conduction-band bottom it is so large that the named shells are a poor description. Most metals' empty p shells aren't projected on, so their neighbours' counts and shares take in part of that weight.", "The remaining notes are on the crystal's structure and ground state.", "The crystal lies 7 meV per atom above another structure of this formula, a measured one (COD 1548551) in space group P2_1/c."]}, "run_times": {"this_property": ["Our DFT code, r²SCAN single point with density of states (40 atoms, 45 k-points, 462-point k-mesh for the density of states): 1.8 min on 16 vCPUs (AMD EPYC)."]}}